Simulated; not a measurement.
{"formula": "NbCoRuAl", "space_group": "F-43m", "property": "plasma frequency and Fermi velocity", "method": {"name": "r²SCAN", "program": "The DFT code and BoltzTraP2 26.3.1", "known_error": "In our tests on 28 metals, its plasma frequencies missed the measured ones by 13% in the median and were mostly too high, most of all in the magnets Fe and FeSn, at 1.7 and 2.6 times the measured."}, "notes": ["BoltzTraP2 interpolated the bands from 180 irreducible k-points. The sums over the Fermi surface are at 300 K, without spin–orbit coupling, averaged over magnetic domains. The plasma frequency is Drude's, unscreened. All electrons are taken to have one mean free path λ, which isn't calculated. Correlations that make electrons heavier are left out.", "These are the figures of the magnetic order that is given, and can change much with that order.", "The remaining notes are on the crystal's structure and ground state.", "r²SCAN puts the magnetic metals Cr, Fe and Co too low in energy beside many of their compounds, so one that has been made can seem unstable, most of all where that element is among its competing phases.", "r²SCAN can give a metal moments that are too large, or that the real one lacks, and can choose the wrong order."], "structure": {"cell": {"a": 6.071}, "sites": [["Nb", "4a", 0, 0, 0], ["Co", "4c", 0.25, 0.25, 0.25], ["Ru", "4d", 0.75, 0.75, 0.75], ["Al", "4b", 0.5, 0.5, 0.5]], "relaxed_in": "r²SCAN", "starting_structure": "a calculated one from the Open Quantum Materials Database"}, "values": {"plasma_frequency_eV": 2.89, "rms_fermi_velocity_1e5_m_per_s": 3.64, "resistivity_times_mean_free_path_1e-16_ohm_m2": 21.9}, "ground_state": {"method": "r²SCAN", "program": "dft", "energy_above_hull_meV_per_atom": 64, "magnetic_order": "antiferromagnetic"}, "notes_on_the_results": {"notes": ["On their own k-mesh, these sums have 0.34 states per eV and atom at the Fermi level."]}, "run_times": {"this_property": ["r²SCAN single point with band energies, 3 runs (8 atoms, 768 k-points, spin-polarised): from 10 s (bands at 75 k-points) to 23 s (bands at 320 k-points) on 16 vCPUs (AMD EPYC), summing to 45 s.", "BoltzTraP2, band interpolation and Boltzmann transport, 2 runs (8 atoms, 12 bands): 3 s (75 irreducible k-points) and 4 s (180 irreducible k-points) on 4 vCPUs (AMD EPYC).", "Together these used 12 vCPU-minutes."]}}